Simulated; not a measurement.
{"material": "amorphous Sc₀.₆Ti₀.₄O₁.₇ on GaN", "family": "amorphous insulators on GaN and silicon carbide", "design": {"channel": "GaN", "host": "Sc", "guest": "Ti", "share": 0.4, "nitrogen": 0}, "what": "band alignment of amorphous Sc₀.₆Ti₀.₄O₁.₇ on GaN(0001)", "method": "The line-up is the mean of 10 stacks in r²SCAN, and the insulator's edges are the median of 6 vibrating cells in dielectric-dependent PBE0. All were quenched with the learned potential PET-MAD. The channel's edges are HSE06's, with spin–orbit coupling. The code is our DFT code, but for the channel's lattice and spin–orbit shift and the permittivity, which are VASP's. The interfaces are abrupt, with no interlayer. A stack has a gap if r²SCAN gives it over 0.3 eV at its one k-point. The others are averaged in, and the barriers are unsound if they are the majority. The optical permittivity is from r²SCAN in VASP.", "check_against_measurements": {"summary": "Barriers for holes were compared with 18 photoemission values from three groups, mostly of simple oxides on GaN. A change of insulator within one group's values was 0.63 eV off, against 1.03 eV for predicting no change, but among the metal oxides alone it was hardly better than predicting no change. Barriers for electrons failed the same check (1.6 eV off, no better than no change), and oxynitrides, the interface's own dipole and the other properties are unchecked.", "properties": {"barrier for holes": {"bar": "missed, with an error in a change of 0.63 eV, where 0.5 was allowed and predicting no change gives 1.03", "least_change_taken_as_resolved": "0.65 eV"}}, "failed": {"barrier for electrons": "an error in a change of 1.63 eV, against a bar of 0.50 and 1.60 for predicting no change"}}, "known_limit": "Against 12 measured cases on GaN and SiC, ten of this method's conduction edges were within about 0.8 eV, as often high as low. MgO's was about 3 eV too low, and that of an oxide of Al and Ti 1.5 eV too high. So a change in the barrier for electrons between insulators was no better than predicting none.", "caveats": ["By our own rule, a cell is partly crystallised if its cations' strongest Bragg peak is over half a perfect crystal's. Glassy ones have 0.15 to 0.4 of it, and some lie between.", "The hybrid's gaps of these glasses can miss those of real films by about 2 eV either way. Silica's is 9.9 eV against a measured 8.9 (Afanas'ev and Stesmans, 2000), and MgO's barriers on GaN are 2.3 eV for holes and 0.1 for electrons, against a measured 1.2 and 2.8 (Supardan and colleagues, 2019)."], "percent_of_stacks_with_a_gap": 100.0, "channel_gap_ev": 3.154, "values": {"electron_barrier_ev": 1.185, "hole_barrier_ev": 0.892, "insulator_gap_ev": 5.231, "density_g_cm3": 3.516, "optical_permittivity": 4.293}, "standard_errors_of_sampling": {"electron_barrier_ev": 0.129, "hole_barrier_ev": 0.126, "insulator_gap_ev": 0.055, "density_g_cm3": 0.031, "optical_permittivity": 0.073}, "partly_crystallised_but_counted_with_the_rest": {"stacks": "1 of 10", "cells_of_the_glass": "0 of 6"}, "definitions": "The barrier for holes is the channel's valence edge less the insulator's, and that for electrons is the insulator's conduction edge less the channel's. By our own rule, the glass's valence edge passes over one filled level for every 20 anions, which in oxides usually puts it 0.2 to 0.7 eV under the highest, and with nitrogen can put it further. Its conduction edge passes over up to as many empty levels that are spread over fewer than ten atoms.", "run_times": ["r²SCAN and HSE06 on the channel's crystal in our DFT code (4 atoms): 11 s on 16 vCPUs (Intel Xeon).", "melt, quench and vibrations of the glass with PET-MAD, 6 runs (108 atoms): 1,281 to 2,616 s each on 4 vCPUs (AMD EPYC, Intel Xeon).", "r²SCAN relaxation of the glass in our DFT code, 6 runs (108 atoms): 129 to 663 s each on 16 vCPUs (AMD EPYC, Intel Xeon).", "levels of the glass in our DFT code, once with HSE06 and twice with dielectric-dependent PBE0, 6 runs (108 atoms): 391 to 522 s each on 16 vCPUs (AMD EPYC, Intel Xeon).", "melt and quench of the insulator on the channel with PET-MAD, 10 runs (285 atoms): 726 to 2,627 s each on 16 vCPUs (AMD EPYC, Intel Xeon).", "r²SCAN relaxation of the stack in our DFT code, 10 runs (375 atoms): 384 to 716 s each on 16 vCPUs (AMD EPYC, Intel Xeon)."]}